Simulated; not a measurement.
{"formula": "La4MgIr", "space_group": "F-43m", "property": "orbital make-up of the electronic states", "method": {"name": "r²SCAN, with Löwdin's projections of the states", "program": "our DFT code", "known_error": "In our tests on 61 crystals, our DFT code and VASP agreed within 0.05 eV on a centre and 1 point on a share nine times in ten, but another choice of orbitals often changes a share by 10 to 60% of itself, and typically moves a centre by 0.1 eV, or by 0.3 for an early metal's d and 0.7 for a metal's p."}, "notes": ["Our DFT code projects the states on free atoms' orbitals, made orthogonal by Löwdin's method, and our own script averages over energy, so counts and shares are approximate.", "A shell's centre is the mean energy of the middle 80% of its filled states, over all its element's atoms, and its marks are the means around their 10% and 90% points. Its count includes its share of the bonds, so a formally empty shell has one too.", "Energies are from the Fermi level, and states are counted down to −12 eV, or −17 for La 5d. A shell may have gaps between its marks, so its centre is a mean and needn't be a level. Weight in a distant band can pull a mark far out, and the centre too.", "Densities of states are of both spins, and are converged to about 5%, except beside narrow peaks and in dips. Those at the Fermi level are averaged over about 0.1 eV, so beside a steep edge they take in its tail.", "The rest of the states lies in shells that aren't named, such as most elements' outer s, or in no orbital, as between the atoms. Most metals' empty p shells aren't projected on, so their neighbours' counts and shares take in part of that weight.", "The d shell of La is wide enough to take in part of the neighbours' states, so its weight in the filled states and at the Fermi level can be too high.", "The f shell of La is empty in the free atom, so its count is mixed in from other states, and its weight in the filled states and at the Fermi level depends much on the projection.", "These states are calculated without spin–orbit coupling, which would split Ir 5d."], "structure": {"cell": {"a": 14.417}, "sites": [["La", "16e", 0.0949, 0.0949, 0.0949], ["La", "24f", 0.3098, 0, 0], ["La", "24g", 0.5615, 0.25, 0.25], ["Mg", "16e", 0.3278, 0.3278, 0.3278], ["Ir", "16e", 0.891, 0.891, 0.891]], "relaxed_in": "r²SCAN", "starting_structure": "a calculated one from the Materials Project"}, "values": {"filled_shells": {"La 5d": {"electrons_per_atom": 2.3, "centre_eV": -1.43, "lower_mark_eV": -3.3, "upper_mark_eV": -0.2}, "La 4f": {"electrons_per_atom": 0.1, "centre_eV": -1.51, "lower_mark_eV": -3.0, "upper_mark_eV": -0.2}, "Ir 5d": {"electrons_per_atom": 7.9, "centre_eV": -2.72, "lower_mark_eV": -3.2, "upper_mark_eV": -2.1}}, "states_at_the_fermi_level_per_eV_per_atom": 0.82, "mean_states_per_eV_per_atom_in_ranges_from_the_fermi_level": {"−1.5 to 0 eV": 0.94, "−0.3 to 0 eV": 1.03, "0 to 0.3 eV": 0.82, "0 to 1.5 eV": 1.41}, "shares_at_the_fermi_level_percent": {"La 5d": 73, "La 4f": 6, "Ir 5d": 4, "the rest": 17}, "states_at_the_fermi_level_per_eV_per_atom_of_its_element": {"La 5d": 0.9, "La 4f": 0.076, "Ir 5d": 0.21}}, "ground_state": {"method": "r²SCAN", "program": "our DFT code", "energy_above_hull_meV_per_atom": 0, "magnetic_order": "none"}, "notes_on_the_results": {"notes": ["Within 1.5 eV of the Fermi level the density of states, per eV and atom and averaged over about 0.1 eV, is highest (2.38) at the upper end of that range. Within 1.5 eV of the Fermi level it is lowest (0.63) at the lower end of that range."]}, "run_times": {"this_property": ["Our DFT code, r²SCAN single point with density of states (24 atoms, 5×5×5 k-mesh, 8×8×8 k-mesh for the density of states): 1.7 min on 16 vCPUs (AMD EPYC)."]}}